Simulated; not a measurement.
{"formula": "LuMnO3", "space_group": "P6_3cm", "property": "the elastic constants, and the bulk, shear and Young's moduli", "method": {"name": "small strains, starting from the crystal as relaxed in r²SCAN", "program": "VASP 6.6.1", "run_in": "r²SCAN", "as_run": ["VASP strained the relaxed crystal, in r²SCAN."], "in_general": "The cell is strained slightly along each independent direction, its atoms are relaxed, and the elastic constants are read from the stresses, in the ground state's own method and magnetic order. The moduli are Hill's means for a dense polycrystal at 0 K. They say how a perfect crystal gives at first, and nothing of when it yields or breaks. Our DFT code, VASP or ABINIT gives the forces and stresses, and our own scripts fit the constants to them. Outside our DFT code they also relax the atoms, and they correct VASP's stress for its cutoff."}, "notes": ["VASP strained the relaxed crystal, in r²SCAN."], "caution": "Some of these results are doubtful; see the notes after them.", "structure": {"cell": {"a": 6.024, "c": 11.408}, "sites": [["Lu", "2a", 0, 0, 0], ["Lu", "4b", "1/3", "2/3", 0.0468], ["Mn", "6c", 0.3336, 0, 0.2768], ["O", "2a", 0, 0, 0.3016], ["O", "4b", "1/3", "2/3", 0.2557], ["O", "6c", 0.3038, 0, 0.113], ["O", "6c", 0.3623, 0, 0.4402]], "relaxed_in": "r²SCAN", "starting_structure": "a measured one from the Crystallography Open Database"}, "values": {"bulk_modulus_in_GPa": 171, "shear_modulus_in_GPa": 81, "Young's_modulus_in_GPa": 210}, "notes_on_the_results": {"notes": ["Elastic constants in GPa (atoms relaxed under strains of about 1%, x along a and y in the plane of a and b, averaged over magnetic domains): C₁₁ = 241, C₁₂ = 123, C₁₃ = 122, C₃₃ = 338, C₄₄ = 105.", "A polycrystal, by Hill's mean: bulk modulus 171 GPa, shear modulus 80.9 GPa, Young's modulus 210 GPa, Poisson's ratio 0.30.", "The constants are rough, as the different strains' results disagree by up to 19 GPa."], "on_the_method": {"caveats": ["The constants are rough, as the different strains' results disagree by up to 19 GPa.", "Its ground state is ferrimagnetic by opposed spins, unequal in size or number, on sites that are all alike in the starting structure."]}}, "run_times": {"this_calculation": ["The learned potential PET-OMat, finite-difference Hessian to precondition DFT's relaxation, 7 runs (30 atoms): 15 to 19 s each on 4 vCPUs (AMD EPYC), summing to 2.1 min.", "VASP, r²SCAN relaxation in a fixed cell for the elastic constants, 7 runs (30 atoms, 75 k-points, spin-polarised): from 70 min (1 step) to 2.8 h (4 steps) on 32 vCPUs, summing to 15 h.", "Together these used 477 vCPU-hours."]}}